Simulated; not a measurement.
{"material": "amorphous Ta₂Ti₂O₉ on 4H-SiC", "family": "amorphous insulators on GaN and silicon carbide", "design": {"channel": "4H-SiC", "host": "Ti", "guest": "Ta", "share": 0.5, "nitrogen": 0}, "what": "band alignment of amorphous Ta₂Ti₂O₉ on 4H-SiC(0001)", "method": "The line-up is the mean of 10 stacks in r²SCAN, and the insulator's edges are the median of 6 vibrating cells in dielectric-dependent PBE0. All were quenched with the learned potential PET-MAD. The channel's edges are HSE06's, with spin–orbit coupling. The code is our DFT code, but for the channel's lattice and spin–orbit shift and the permittivity, which are VASP's. The interfaces are abrupt, with no interlayer. A stack has a gap if r²SCAN gives it over 0.3 eV at its one k-point. The others are averaged in, and the barriers are unsound if they are the majority. The optical permittivity is from r²SCAN in VASP.", "check_against_measurements": {"summary": "Barriers for holes were compared with 18 photoemission values from three groups, mostly of simple oxides on GaN. A change of insulator within one group's values was 0.63 eV off, against 1.03 eV for predicting no change, but among the metal oxides alone it was hardly better than predicting no change. Barriers for electrons failed the same check (1.6 eV off, no better than no change), and oxynitrides, the interface's own dipole and the other properties are unchecked.", "properties": {"barrier for holes": {"bar": "missed, with an error in a change of 0.63 eV, where 0.5 was allowed and predicting no change gives 1.03", "least_change_taken_as_resolved": "0.65 eV"}}, "failed": {"barrier for electrons": "an error in a change of 1.63 eV, against a bar of 0.50 and 1.60 for predicting no change"}}, "known_limit": "Against 12 measured cases on GaN and SiC, ten of this method's conduction edges were within about 0.8 eV, as often high as low. MgO's was about 3 eV too low, and that of an oxide of Al and Ti 1.5 eV too high. So a change in the barrier for electrons between insulators was no better than predicting none.", "caveats": ["By our own rule, a cell is partly crystallised if its cations' strongest Bragg peak is over half a perfect crystal's. Glassy ones have 0.15 to 0.4 of it, and some lie between.", "The hybrid's gaps of these glasses can miss those of real films by about 2 eV either way. Silica's is 9.9 eV against a measured 8.9 (Afanas'ev and Stesmans, 2000), and MgO's barriers on GaN are 2.3 eV for holes and 0.1 for electrons, against a measured 1.2 and 2.8 (Supardan and colleagues, 2019)."], "percent_of_stacks_with_a_gap": 100.0, "channel_gap_ev": 3.137, "values": {"electron_barrier_ev": -0.061, "hole_barrier_ev": 2.076, "insulator_gap_ev": 5.153, "density_g_cm3": 5.246, "optical_permittivity": 4.205}, "standard_errors_of_sampling": {"electron_barrier_ev": 0.079, "hole_barrier_ev": 0.087, "insulator_gap_ev": 0.103, "density_g_cm3": 0.046, "optical_permittivity": 0.071}, "partly_crystallised_but_counted_with_the_rest": {"stacks": "0 of 10", "cells_of_the_glass": "0 of 6"}, "definitions": "The barrier for holes is the channel's valence edge less the insulator's, and that for electrons is the insulator's conduction edge less the channel's. By our own rule, the glass's valence edge passes over one filled level for every 20 anions, which in oxides usually puts it 0.2 to 0.7 eV under the highest, and with nitrogen can put it further. Its conduction edge passes over up to as many empty levels that are spread over fewer than ten atoms.", "run_times": ["r²SCAN and HSE06 on the channel's crystal in our DFT code (8 atoms): 8 s on 16 vCPUs (Intel Xeon).", "melt, quench and vibrations of the glass with PET-MAD, 6 runs (104 atoms): 1,567 to 2,513 s each on 4 vCPUs (AMD EPYC).", "r²SCAN relaxation of the glass in our DFT code, 6 runs (104 atoms): 155 to 322 s each on 16 vCPUs (AMD EPYC, Intel Xeon).", "levels of the glass in our DFT code, once with HSE06 and twice with dielectric-dependent PBE0, 6 runs (104 atoms): 269 to 443 s each on 16 vCPUs (AMD EPYC, Intel Xeon).", "melt and quench of the insulator on the channel with PET-MAD, 10 runs (271 atoms): 1,381 to 6,287 s each on 16 vCPUs (AMD EPYC).", "r²SCAN relaxation of the stack in our DFT code, 10 runs (367 atoms): 197 to 466 s each on 16 vCPUs (AMD EPYC, Intel Xeon)."]}